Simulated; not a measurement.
{"formula": "In2PuCl6", "space_group": "P2_1/c", "property": "electric field gradients and quadrupole couplings", "method": {"name": "r²SCAN+U (U = 1 eV on Pu)", "program": "dft", "known_error": "In our tests on 74 crystals, none a known magnet or with a U, 83 quadrupole couplings lay typically 10% from the measured ones, but small ones can be far off, and in four salts with nearly degenerate d orbitals Fe's Mössbauer splittings were mostly 1.6 to 3 times too large."}, "notes": ["The gradients are for atoms at rest. Vzz is the tensor's principal value of largest size. A coupling is the size of eQVzz/h, for the isotope's tabulated quadrupole moment Q (Stone, IAEA, INDC(NDS)-0833, 2021). A site's number counts its element's sites in the structure's order.", "Spin–orbit coupling is left out, which can move the gradients at and beside In and Pu. In our tests it moved some heavy elements' by next to nothing, and Bi's in Bi₂Se₃ by over half.", "The gradients are those of the magnetic state, whose order, uneven filling of the orbitals or slight distortion can give a site a gradient or an asymmetry that the structure's symmetry forbids. Where it makes a site's atoms differ, the largest is given. An NQR line leaves out the hyperfine field of that order, which would split it.", "The remaining notes are on the crystal's structure and ground state.", "r²SCAN+U can choose the wrong magnetic order, or give one to a crystal that really has none."], "caution": "Some of these results are doubtful; see the notes after them.", "structure": {"cell": {"a": 7.117, "b": 8.475, "c": 11.72, "beta": 122.78}, "sites": [["In", "4e", 0.2896, 0.0937, 0.7549], ["Pu", "2a", 0, 0, 0], ["Cl", "4e", 0.1472, 0.0477, 0.2545], ["Cl", "4e", 0.2436, 0.7455, 0.072], ["Cl", "4e", 0.3498, 0.1532, 0.0369]], "relaxed_in": "r²SCAN+U (U = 1 eV on Pu)", "starting_structure": "a guess, made by putting other elements into a known structure and scaling its cell"}, "values": {"sites": {"In": {"Vzz_1e21_V_per_m2": -1.21, "asymmetry": 0.71, "isotope": "115In", "quadrupole_coupling_size_MHz": 22.6, "highest_NQR_line_MHz": 3.61}, "Pu": {"Vzz_1e21_V_per_m2": null}, "Cl1": {"Vzz_1e21_V_per_m2": -3.78, "asymmetry": 0.98, "isotope": "35Cl", "quadrupole_coupling_size_MHz": 7.47, "highest_NQR_line_MHz": 4.29}, "Cl2": {"Vzz_1e21_V_per_m2": -5.09, "asymmetry": 0.73, "Vzz_axis": "at 87° to its shortest bond (to Pu)", "isotope": "35Cl", "quadrupole_coupling_size_MHz": 10.1, "highest_NQR_line_MHz": 5.46}, "Cl3": {"Vzz_1e21_V_per_m2": 3.2, "asymmetry": 0.65, "Vzz_axis": "at 24° to its shortest bond (to Pu)", "isotope": "35Cl", "quadrupole_coupling_size_MHz": 6.32, "highest_NQR_line_MHz": 3.38}}}, "ground_state": {"method": "r²SCAN+U", "program": "dft", "energy_above_hull_meV_per_atom": 147, "magnetic_order": "ferromagnetic", "kind_of_order_is_decided_in_this_method": false}, "notes_on_the_results": {"notes": ["In 10²¹ V/m², Vzz comes out as −23.3 (asymmetry 0.38) at Pu. That isn't given as a value, since the f shell may be partly filled, and this calculation can't be relied on for which of its orbitals are filled.", "By Löwdin's projections, Cl1's p orbital along the axis of Vzz holds 1.83 electrons, and the two across it 1.75 each on average; Cl2's p orbital along the axis of Vzz holds 1.85 electrons, and the two across it 1.75 each on average; Cl3's p orbital along the axis of Vzz holds 1.74 electrons, and the two across it 1.80 each on average. These counts move charge from anions to cations, so they compare only between sites with like neighbours, and to about 0.03 electron. In our tests an imbalance of under 0.2 electron followed the gradient poorly.", "Where the asymmetry is near 1, Vzz's sign and axis say little.", "The remaining notes are on the crystal's structure and ground state.", "The crystal's relaxation moved far from the starting structure.", "The ground state's moments on plutonium are the spins alone, without the orbital moments that spin–orbit coupling brings. The real moments on plutonium, and their order, may be quite different, or they may vanish.", "The magnetic order is undecided, since the lowest states are too close to rank with confidence. The spins lie 7.1 Å or more apart and hardly couple, so they would be paramagnetic at all but the lowest temperatures.", "The electrons with a U may settle in several states, and this is the lowest that a search found in this cell."]}, "run_times": {"this_property": ["r²SCAN+U single point with electric field gradients (18 atoms, 72 k-points, spin-polarised): 66 s on 16 vCPUs (Intel Xeon).", "r²SCAN+U single point (18 atoms, 72 k-points, spin-polarised): 99 s on 16 vCPUs (Intel Xeon).", "Together these used 44 vCPU-minutes."]}}